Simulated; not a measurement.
{"material": "amorphous H₄₀Si₃₂C₂₈ at 1.766 g/cm³", "family": "covalent amorphous films", "design": {"base": "Si", "second": "H", "second_percent": 40, "third": "C", "third_percent": 28, "fourth": null, "fourth_percent": 0, "packing": 80}, "nominal_atomic_percent": {"C": 28.0, "H": 40.0, "Si": 32.0}, "method": "One cell of this glass, which learned potentials quenched from the melt and DFT then relaxed. One cell's values scatter about the glass's. Springs hindered gas molecules from forming while it was hot, and where there is Si they also hinder any O from bonding to C or H. The density is an input. So fast a quench leaves far more dangling bonds than a real film has, and the composition may really crystallise or unmix. VASP then calculated the cells in r²SCAN+rVV10 at one k-point, without spin. A cell counts as relaxed if no force is over 0.15 eV/Å. A learned potential proposes how the ions follow a strain or a field, and directions in which it slides are pinned. That can leave one cell's modulus a fifth too high. The moduli are Voigt's averages, an upper bound. Neighbours are counted within 0.4 Å of the sum of their covalent radii but not across four-membered rings, and their means are over the atoms other than hydrogen. The mean bond length averages each kind of bond's median, and leaves out bonds to hydrogen. The formation energy is from the elements' crystals and molecules, whose runs had their own cutoff and k-meshes, with no correction. The electrons' responses are plain r²SCAN's. The spectrum is of independent electrons on a finer mesh, with the empty bands raised by HSE06's shift. The index is at 633 nm, from ε∞ in a finite field, with that spectrum's dispersion. A defect's absorption can pull a cell's index below √ε∞.", "check_against_measurements": {"summary": "Against measurements on deposited films, at their measured densities, this method's mean error, and its root-mean-square error in a change, were: Young's modulus 15% high and 31% (9 cases, and 4 with no value); index 31% high and 76% (10 cases, and 7 with no value); dielectric constant κ 4% low and 23% (13 cases, and 1 with no value). Over amorphous materials of all sorts, they were 1% high and 2% for 50 bond lengths, and 1% high and 13% for 53 coordination numbers. The index did no better than predicting no change. No formation energy or thermal conductivity was compared.", "properties": {"Young's modulus": {"bar": "missed, with an error in a change of 31%, against a bar of 22% and 143% for predicting no change", "least_change_taken_as_resolved": "37%"}, "dielectric constant κ": {"bar": "missed, with an error in a change of 23%, against a bar of 15% and 40% for predicting no change", "least_change_taken_as_resolved": "27%"}, "mean bond length": {"bar": "missed, with an error in a change of 2.7% among films, against a bar of 2% and 22% for predicting no change", "least_change_taken_as_resolved": "4%"}, "mean coordination number": {"bar": "missed, with an error in a change of 13% (15% among films), against a bar of 10% and 69% for predicting no change", "least_change_taken_as_resolved": "17%"}}, "failed": {"refractive index": "an error in a change of 76%, against a bar of 3.5% and 18% for predicting no change"}}, "atoms_in_the_cell": {"C": 39, "H": 56, "Si": 45}, "density_g_per_cm3": 1.766, "youngs_modulus_gpa": 73.79, "mean_coordination": 3.929, "mean_bond_length_angstrom": 1.906, "formation_energy_ev_per_atom": 0.044, "pressure_gpa": -2.683, "bulk_modulus_gpa": 39.568, "shear_modulus_gpa": 31.026, "failures": [], "structure_from_the_learned_potential": {"cubic_cell_side_angstrom": 11.892, "positions_angstrom": {"C": [[7.235, 3.953, 9.95], [2.571, 5.664, 6.669], [5.46, 5.586, 8.186], [10.959, 10.437, 6.228], [3.504, 0.808, 6.568], [1.152, 11.441, 7.582], [2.824, 4.341, 9.076], [1.202, 6.216, 10.929], [8.5, 11.841, 4.441], [8.429, 6.154, 8.105], [11.386, 6.476, 1.938], [11.716, 5.623, 8.355], [6.762, 6.649, 10.691], [4.25, 3.398, 6.392], [1.082, 2.877, 7.082], [9.772, 5.639, 10.98], [10.891, 0.121, 3.389], [8.475, 9.034, 6.759], [0.416, 2.926, 4.116], [8.263, 0.543, 1.467], [4.334, 5.107, 11.683], [8.488, 6.199, 1.997], [1.899, 3.356, 4.429], [9.336, 3.059, 3.22], [3.464, 2.268, 11.523], [3.684, 7.393, 9.84], [1.485, 8.474, 7.489], [10.866, 5.873, 3.27], [10.947, 0.943, 8.669], [5.034, 2.083, 8.897], [9.632, 8.983, 3.77], [2.279, 1.201, 9.312], [10.412, 4.48, 5.849], [7.618, 10.99, 1.796], [7.525, 3.783, 0.679], [3.842, 10.141, 8.442], [10.189, 1.746, 5.923], [10.856, 7.243, 6.22], [6.036, 8.427, 8.211]], "H": [[0.319, 5.903, 1.513], [6.786, 7.027, 6.014], [3.671, 0.107, 5.743], [7.801, 3.27, 5.499], [7.633, 1.285, 9.323], [5.059, 9.643, 5.846], [7.649, 0.271, 5.046], [11.73, 8.604, 11.509], [7.87, 10.287, 0.988], [6.62, 1.577, 11.317], [11.758, 7.5, 2.067], [8.461, 0.629, 7.616], [2.576, 3.325, 3.568], [6.685, 7.437, 11.449], [9.672, 8.011, 0.419], [4.683, 3.813, 5.473], [10.737, 0.942, 9.738], [8.515, 6.662, 4.681], [10.913, 10.138, 9.116], [0.454, 9.664, 3.577], [6.283, 1.394, 6.506], [2.515, 7.779, 4.993], [4.221, 3.448, 2.017], [2.141, 8.482, 0.442], [1.834, 10.048, 5.222], [2.176, 11.629, 11.748], [9.643, 2.848, 10.93], [8.826, 9.441, 7.714], [1.682, 9.069, 10.162], [3.819, 7.911, 10.806], [11.152, 9.847, 1.57], [4.35, 1.648, 11.698], [0.753, 1.682, 11.553], [1.176, 1.28, 2.049], [11.456, 3.802, 1.583], [11.013, 8.135, 8.775], [6.912, 9.561, 4.009], [9.114, 2.915, 8.163], [10.653, 1.107, 0.152], [5.843, 1.811, 1.656], [5.797, 9.996, 10.547], [9.97, 10.7, 0.146], [7.203, 3.761, 7.218], [8.965, 8.128, 9.971], [8.823, 0.336, 10.675], [11.802, 3.901, 10.426], [1.564, 0.484, 4.259], [7.808, 9.807, 6.368], [7.521, 6.608, 1.674], [5.104, 11.499, 0.68], [6.914, 4.383, 3.307], [4.413, 5.966, 0.479], [5.377, 9.422, 1.84], [5.174, 11.483, 3.079], [2.135, 4.164, 1.124], [6.422, 11.199, 8.564]], "Si": [[10.232, 0.023, 5.181], [5.438, 7.003, 9.265], [4.996, 1.842, 7.099], [6.592, 2.279, 9.606], [1.374, 4.598, 7.896], [3.468, 2.621, 9.646], [11.045, 10.095, 3.017], [8.146, 10.233, 3.526], [0.823, 1.355, 8.192], [2.656, 2.475, 6.023], [7.423, 7.594, 7.226], [11.02, 3.917, 2.999], [1.787, 5.144, 5.125], [7.08, 1.965, 0.867], [11.571, 2.967, 5.868], [9.493, 0.198, 0.088], [2.668, 8.77, 8.961], [2.933, 5.719, 10.373], [9.995, 8.873, 5.717], [11.871, 7.434, 7.789], [10.099, 5.712, 7.237], [2.879, 11.757, 8.083], [4.012, 4.785, 7.584], [11.593, 5.367, 10.232], [9.213, 3.197, 5.101], [8.066, 4.352, 2.363], [5.735, 10.862, 1.857], [2.052, 1.099, 11.161], [3.5, 3.724, 0.745], [7.058, 4.801, 8.25], [11.282, 11.091, 8.049], [0.558, 1.154, 3.393], [9.846, 6.572, 0.746], [6.239, 4.9, 11.26], [8.736, 4.003, 11.105], [8.545, 6.703, 9.933], [2.72, 7.516, 6.456], [9.575, 1.606, 7.653], [9.295, 7.0, 3.47], [5.639, 10.05, 9.069], [0.965, 10.09, 6.416], [4.61, 8.903, 7.067], [11.432, 5.905, 5.015], [9.22, 1.073, 3.026], [1.129, 7.883, 11.423]]}}, "structure_relaxed_by_dft": {"cubic_cell_side_angstrom": 11.892, "positions_angstrom": {"C": [[7.233, 3.947, 9.944], [2.596, 5.675, 6.67], [5.466, 5.59, 8.174], [10.969, 10.44, 6.225], [3.512, 0.801, 6.569], [1.159, 11.445, 7.592], [2.821, 4.346, 9.081], [1.204, 6.224, 10.924], [8.491, 11.829, 4.442], [8.428, 6.151, 8.094], [11.398, 6.484, 1.934], [11.705, 5.616, 8.356], [6.757, 6.662, 10.678], [4.253, 3.392, 6.405], [1.079, 2.87, 7.071], [9.769, 5.639, 10.966], [10.882, 0.11, 3.384], [8.486, 9.028, 6.775], [0.408, 2.923, 4.107], [8.264, 0.548, 1.454], [4.331, 5.114, 11.679], [8.5, 6.184, 2.0], [1.91, 3.341, 4.423], [9.336, 3.055, 3.207], [3.459, 2.277, 11.535], [3.677, 7.401, 9.829], [1.48, 8.493, 7.505], [10.875, 5.878, 3.273], [10.937, 0.938, 8.667], [5.03, 2.054, 8.916], [9.635, 8.971, 3.778], [2.272, 1.213, 9.315], [10.417, 4.479, 5.847], [7.627, 10.986, 1.771], [7.523, 3.782, 0.665], [3.864, 10.148, 8.432], [10.175, 1.74, 5.922], [10.863, 7.251, 6.226], [6.024, 8.427, 8.194]], "H": [[0.335, 5.915, 1.508], [6.792, 7.045, 5.982], [3.696, 0.088, 5.757], [7.793, 3.299, 5.486], [7.639, 1.29, 9.338], [5.064, 9.656, 5.846], [7.636, 0.241, 5.057], [11.691, 8.583, 11.525], [7.891, 10.287, 0.96], [6.541, 1.549, 11.343], [11.769, 7.514, 2.061], [8.437, 0.635, 7.616], [2.586, 3.328, 3.558], [6.681, 7.45, 11.442], [9.643, 8.009, 0.42], [4.691, 3.844, 5.503], [10.726, 0.97, 9.738], [8.508, 6.652, 4.697], [10.868, 10.104, 9.103], [0.465, 9.664, 3.571], [6.31, 1.386, 6.53], [2.466, 7.795, 4.989], [4.238, 3.469, 2.036], [2.109, 8.512, 0.424], [1.833, 10.036, 5.214], [2.202, 11.614, 11.757], [9.653, 2.851, 10.898], [8.855, 9.415, 7.737], [1.7, 9.178, 10.158], [3.819, 7.913, 10.804], [11.138, 9.832, 1.557], [4.354, 1.667, 11.718], [0.745, 1.634, 11.578], [1.238, 1.255, 2.079], [11.451, 3.808, 1.558], [10.995, 8.139, 8.792], [6.91, 9.547, 4.008], [9.114, 2.936, 8.154], [10.637, 1.162, 0.107], [5.852, 1.848, 1.726], [5.831, 10.002, 10.548], [10.016, 10.724, 0.167], [7.228, 3.751, 7.204], [8.97, 8.141, 9.969], [8.809, 0.306, 10.658], [11.8, 3.888, 10.451], [1.536, 0.472, 4.32], [7.819, 9.814, 6.393], [7.537, 6.585, 1.652], [5.116, 11.514, 0.637], [6.902, 4.364, 3.301], [4.422, 5.985, 0.468], [5.395, 9.408, 1.767], [5.16, 11.451, 3.048], [2.142, 4.179, 1.168], [6.458, 11.202, 8.554]], "Si": [[10.223, 0.01, 5.183], [5.434, 7.009, 9.254], [5.01, 1.834, 7.109], [6.593, 2.277, 9.618], [1.358, 4.574, 7.924], [3.469, 2.626, 9.653], [11.046, 10.081, 3.009], [8.146, 10.22, 3.513], [0.817, 1.349, 8.185], [2.667, 2.46, 6.024], [7.415, 7.592, 7.214], [11.025, 3.908, 2.986], [1.76, 5.073, 5.205], [7.058, 1.964, 0.871], [11.557, 2.951, 5.866], [9.501, 0.213, 0.072], [2.664, 8.801, 8.981], [2.943, 5.727, 10.376], [9.995, 8.881, 5.724], [11.867, 7.445, 7.807], [10.096, 5.716, 7.237], [2.89, 11.763, 8.094], [4.014, 4.784, 7.607], [11.591, 5.359, 10.238], [9.208, 3.196, 5.091], [8.062, 4.337, 2.36], [5.738, 10.855, 1.815], [2.059, 1.086, 11.164], [3.508, 3.736, 0.761], [7.057, 4.794, 8.235], [11.286, 11.083, 8.07], [0.56, 1.133, 3.401], [9.851, 6.565, 0.739], [6.232, 4.912, 11.245], [8.738, 4.003, 11.09], [8.541, 6.714, 9.924], [2.697, 7.528, 6.448], [9.559, 1.607, 7.656], [9.287, 6.998, 3.481], [5.665, 10.056, 9.066], [0.967, 10.101, 6.417], [4.604, 8.913, 7.057], [11.432, 5.912, 5.023], [9.214, 1.063, 3.02], [1.102, 7.893, 11.419]]}}, "run_times": ["melt and quenches on learned NEPs in LAMMPS, and an anneal on PET-MAD-S 1.6, 6 runs (139 to 141 atoms): 8,846 to 10,438 s each on 4 vCPUs (AMD EPYC).", "r²SCAN+rVV10 relaxation in VASP, 5 runs (139 to 141 atoms): 465 to 1,051 s each on 16 vCPUs (AMD EPYC, Intel Xeon).", "r²SCAN response to a field in VASP, 3 runs (139 to 141 atoms): 1,261 to 2,030 s each on 16 vCPUs (AMD EPYC).", "r²SCAN+rVV10 force constants in VASP, 3 runs (139 to 141 atoms): 576 to 1,554 s each on 16 vCPUs (AMD EPYC, Intel Xeon).", "r²SCAN+rVV10 elastic constants in VASP, 5 runs (139 to 141 atoms): 1,186 to 2,214 s each on 16 vCPUs (AMD EPYC, Intel Xeon).", "HSE06 levels in VASP, 4 runs (139 to 141 atoms): 132 to 2,102 s each on 16 vCPUs (AMD EPYC).", "r²SCAN optical spectrum in VASP, 4 runs (139 to 141 atoms): 489 to 947 s each on 16 vCPUs (AMD EPYC, Intel Xeon).", "r²SCAN response to a field in VASP, with no result: 164 s on 16 vCPUs (AMD EPYC)."]}